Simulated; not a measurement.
{"material": "amorphous As₁₉Se₈₁", "family": "selector and phase-change alloys", "design": {"base": "Se", "second": "As", "second_percent": 19, "third": null, "third_percent": 0, "fourth": null, "fourth_percent": 0}, "nominal_atomic_percent": {"As": 19.0, "Se": 81.0}, "method": "One cell of this glass, which learned potentials quenched from the melt and DFT then relaxed. One cell's values scatter about the glass's. The melts were cooled under a load, which was chosen to bring six trial glasses near their measured densities. So fast a quench leaves more disorder than a real glass has, and the composition may really crystallise or unmix. VASP then calculated the cells in r²SCAN+rVV10 at one k-point, without spin. A cell counts as relaxed if no force is over 0.15 eV/Å. A learned potential proposes how the ions follow a strain or a field, and directions in which it slides are pinned. That can leave one cell's modulus a fifth too high. The moduli are Voigt's averages, an upper bound. Neighbours are counted within 0.4 Å of the sum of their covalent radii but not across four-membered rings, and their means are over the atoms. The mean bond length averages each kind of bond's median. The formation energy is from the elements' crystals and molecules, whose runs had their own cutoff and k-meshes, with no correction. The electrons' responses are plain r²SCAN's. The spectrum is of independent electrons on a finer mesh, with the empty bands raised by HSE06's shift. Tauc's line is fitted where α is 100,000 to 400,000 per cm. The index is at 1550 nm, from that spectrum alone. The index leaves out the defects' absorption, below the Tauc gap or under 0.25 eV in r²SCAN. A nearly gapless cell's index can be a fifth from the others'.", "check_against_measurements": {"summary": "Against measurements on chalcogenide films and glasses, this method's mean error, and its root-mean-square error in a change, were: density 3% low and 4% (32 cases, and 1 with no value); Young's modulus 14% low and 20% (32 cases); index 7% high and 11% (18 cases); dielectric constant κ 4% high and 24% (8 cases, and 2 with no value); Tauc gap 22% low and 29% (27 cases). Over amorphous materials of all sorts, they were 1% high and 2% for 50 bond lengths, and 1% high and 13% for 53 coordination numbers. Between like materials the Tauc gap did no better than predicting no change. There were too few cases to judge dielectric constant κ. No formation energy or thermal conductivity was compared.", "properties": {"density": {"bar": "met", "least_change_taken_as_resolved": "10%"}, "Young's modulus": {"bar": "missed, with an error in a change of 20%, against a bar of 13% and 44% for predicting no change", "least_change_taken_as_resolved": "22%"}, "refractive index": {"bar": "missed, with an error in a change of 11%, against a bar of 3.5% and 22% for predicting no change", "least_change_taken_as_resolved": "13%"}, "mean bond length": {"bar": "missed, with an error in a change of 2.7% among films, against a bar of 2% and 22% for predicting no change", "least_change_taken_as_resolved": "4%"}, "mean coordination number": {"bar": "missed, with an error in a change of 13% (15% among films), against a bar of 10% and 69% for predicting no change", "least_change_taken_as_resolved": "17%"}}, "failed": {"Tauc gap, between like materials": "an error in a change of 29%, against a bar of 9% and 24% for predicting no change"}}, "atoms_in_the_cell": {"As": 18, "Se": 79}, "density_g_per_cm3": 4.337, "youngs_modulus_gpa": 12.849, "mean_coordination": 2.186, "mean_bond_length_angstrom": 2.392, "formation_energy_ev_per_atom": 0.026, "refractive_index": 2.719, "tauc_gap_ev": 1.487, "bulk_modulus_gpa": 11.824, "shear_modulus_gpa": 4.871, "hse06_gap_between_levels_at_gamma_ev": 1.905, "failures": ["It gave no response to a field. Its Born charges missed their sum rule by over 0.1 e an atom, as a stalled run's can, and it is left out."], "structure_from_the_learned_potential": {"cubic_cell_side_angstrom": 14.276, "positions_angstrom": {"As": [[4.634, 7.686, 10.033], [1.109, 0.509, 13.617], [7.895, 2.661, 13.553], [1.925, 6.579, 8.672], [3.353, 0.696, 5.147], [11.021, 1.416, 6.916], [7.942, 0.869, 5.122], [2.359, 12.397, 1.271], [11.89, 6.19, 5.912], [2.449, 2.781, 10.986], [9.756, 10.192, 2.126], [13.015, 9.482, 11.23], [1.254, 6.433, 0.898], [5.405, 5.845, 2.604], [10.025, 4.775, 8.62], [11.005, 5.088, 1.65], [11.192, 12.334, 4.123], [13.623, 0.284, 8.782]], "Se": [[13.182, 12.218, 9.268], [2.927, 8.558, 5.101], [4.89, 3.21, 0.875], [0.346, 5.1, 13.356], [2.078, 12.903, 4.93], [6.321, 13.331, 5.074], [6.542, 6.28, 10.535], [1.7, 4.264, 7.955], [3.81, 10.778, 12.517], [8.543, 7.305, 3.63], [6.473, 11.504, 1.71], [6.492, 6.709, 4.581], [0.77, 13.046, 2.989], [11.347, 0.923, 9.294], [10.579, 2.156, 3.693], [1.764, 0.466, 11.282], [8.897, 0.675, 2.895], [9.279, 10.914, 4.367], [6.172, 11.085, 12.312], [2.465, 3.416, 2.958], [13.308, 4.887, 4.427], [3.193, 0.285, 0.57], [5.769, 13.454, 2.792], [10.163, 7.412, 10.528], [9.52, 5.132, 3.563], [6.559, 4.699, 7.283], [3.765, 8.903, 1.41], [8.706, 3.766, 6.852], [12.344, 1.919, 12.281], [14.175, 8.361, 0.306], [9.699, 7.117, 8.236], [13.458, 7.89, 6.662], [1.887, 9.901, 9.501], [13.174, 0.396, 6.384], [12.019, 1.019, 0.11], [6.401, 3.652, 2.606], [4.421, 10.443, 5.377], [12.658, 1.089, 3.279], [11.356, 12.32, 12.568], [12.459, 7.17, 10.931], [2.858, 6.261, 10.862], [6.324, 9.571, 6.329], [13.177, 9.254, 4.747], [5.967, 4.038, 13.209], [4.094, 7.068, 7.731], [0.739, 8.953, 12.439], [6.106, 10.469, 8.554], [5.147, 0.302, 11.962], [3.315, 5.491, 3.818], [5.94, 4.24, 9.495], [7.014, 8.112, 0.13], [12.856, 6.307, 2.626], [3.074, 0.336, 7.511], [6.094, 14.136, 9.773], [2.054, 3.463, 13.318], [9.391, 12.222, 9.325], [11.946, 11.212, 2.096], [8.356, 6.294, 13.978], [7.237, 9.052, 12.162], [11.498, 10.031, 13.047], [10.548, 7.02, 0.306], [9.458, 13.871, 6.465], [8.596, 11.894, 0.81], [10.962, 3.824, 12.129], [6.996, 0.419, 13.38], [3.376, 7.042, 14.206], [0.656, 12.382, 13.859], [12.731, 11.384, 5.715], [8.859, 3.098, 11.388], [9.255, 12.717, 11.611], [0.484, 3.619, 9.855], [13.463, 2.346, 1.496], [12.241, 4.564, 7.651], [1.587, 2.332, 4.828], [2.033, 9.133, 2.999], [8.334, 10.12, 9.15], [5.118, 1.35, 8.314], [2.998, 11.743, 10.585], [0.67, 11.242, 8.034]]}}, "structure_relaxed_by_dft": {"cubic_cell_side_angstrom": 14.268, "positions_angstrom": {"As": [[4.619, 7.749, 10.102], [1.197, 0.71, 13.616], [8.083, 2.571, 13.561], [1.979, 6.622, 8.523], [3.301, 0.894, 5.176], [11.019, 1.364, 6.873], [7.916, 0.887, 5.11], [2.362, 12.485, 1.326], [11.973, 6.227, 5.945], [2.582, 2.815, 10.922], [9.869, 10.237, 2.195], [12.817, 9.448, 11.307], [1.129, 6.392, 0.888], [5.215, 5.857, 2.697], [10.234, 4.589, 8.663], [10.606, 5.087, 1.755], [11.354, 12.439, 4.199], [13.823, 0.256, 8.536]], "Se": [[13.31, 12.228, 9.087], [2.895, 8.638, 5.108], [5.122, 2.883, 1.113], [0.367, 4.911, 13.374], [2.03, 13.074, 5.084], [6.23, 13.419, 4.937], [6.498, 6.299, 10.666], [1.779, 4.258, 7.914], [3.758, 10.913, 12.627], [8.237, 7.5, 3.483], [6.537, 11.289, 1.801], [6.243, 6.977, 4.569], [0.816, 13.188, 3.084], [11.606, 0.93, 9.224], [10.565, 2.267, 3.72], [1.875, 0.507, 11.267], [8.92, 0.746, 2.9], [9.32, 11.157, 4.352], [6.106, 11.193, 12.344], [2.344, 3.467, 2.986], [13.022, 4.677, 4.411], [3.244, 0.355, 0.588], [5.81, 13.37, 2.634], [10.019, 7.175, 10.716], [9.381, 5.438, 3.825], [6.677, 4.75, 7.373], [3.681, 8.855, 1.392], [8.715, 3.582, 7.024], [12.374, 1.856, 12.13], [14.02, 8.369, 0.4], [9.777, 6.911, 8.381], [13.8, 7.794, 6.269], [1.812, 9.771, 9.64], [13.099, 0.334, 6.199], [11.962, 0.882, 14.189], [6.396, 3.763, 2.875], [4.367, 10.569, 5.349], [12.633, 1.207, 3.214], [11.166, 12.315, 12.405], [12.315, 7.099, 11.186], [2.746, 6.348, 10.783], [6.395, 9.872, 6.166], [13.078, 9.179, 4.499], [6.014, 3.77, 13.382], [4.217, 7.178, 7.774], [0.572, 9.062, 12.574], [6.099, 10.498, 8.485], [5.4, 0.279, 11.844], [3.137, 5.499, 3.956], [5.944, 4.293, 9.565], [6.797, 8.151, 0.21], [12.779, 5.971, 2.475], [3.266, 0.667, 7.598], [6.092, 13.87, 9.644], [2.35, 3.594, 13.274], [9.702, 11.444, 9.101], [11.996, 11.348, 2.086], [8.189, 6.377, 13.941], [7.119, 9.105, 12.259], [11.2, 10.048, 13.012], [10.318, 7.082, 0.468], [9.414, 13.841, 6.484], [8.579, 11.763, 0.769], [11.094, 3.835, 12.178], [7.302, 0.298, 13.208], [3.294, 6.948, 14.236], [0.569, 12.626, 14.005], [12.776, 11.218, 5.72], [8.959, 3.242, 11.409], [9.262, 12.661, 11.063], [0.607, 3.681, 9.847], [13.29, 2.312, 1.286], [12.413, 4.521, 7.604], [1.431, 2.382, 4.826], [1.965, 9.134, 2.999], [8.129, 9.694, 9.262], [5.522, 1.289, 8.14], [2.881, 11.689, 10.641], [0.816, 11.088, 7.995]]}}, "run_times": ["melt and quench on a learned NEP in LAMMPS, and an anneal on PET-MAD-S 1.6, 6 runs (97 to 104 atoms): 730 to 1,143 s each on 4 vCPUs (AMD EPYC, Intel Xeon).", "r²SCAN+rVV10 relaxation in VASP, 6 runs (97 to 104 atoms): 579 to 2,562 s each on 16 vCPUs (AMD EPYC, Intel Xeon).", "r²SCAN response to a field in VASP, with no result: 133 s on 16 vCPUs (AMD EPYC).", "r²SCAN+rVV10 elastic constants in VASP, 6 runs (97 to 104 atoms): 754 to 1,351 s each on 16 vCPUs (AMD EPYC, Intel Xeon).", "HSE06 levels in VASP, 4 runs (97 to 104 atoms): 149 to 448 s each on 16 vCPUs (AMD EPYC, Intel Xeon).", "r²SCAN optical spectrum in VASP, 4 runs (97 to 104 atoms): 390 to 677 s each on 16 vCPUs (AMD EPYC, Intel Xeon).", "r²SCAN response to a field in VASP, 3 runs (97 to 103 atoms): 2,154 to 2,893 s each on 16 vCPUs (AMD EPYC).", "r²SCAN+rVV10 force constants in VASP, 2 runs (97 to 103 atoms): 722 to 818 s each on 16 vCPUs (AMD EPYC)."]}